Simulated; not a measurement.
{"formula": "Cs2Al2As2O7", "space_group": "Imm2", "property": "band gap", "method": {"name": "HSE06, without phonons or spin–orbit coupling, but for the values that name the coupling", "program": "dft"}, "notes": ["HSE06's band edges were sought on its k-mesh, at points where the ground state's bands lie at or near their edges, and where its own levels pointed to a narrower gap. So a place that symmetry doesn't fix is usually taken from those bands, and is only rough.", "Coordinates of k are in the reciprocal axes of the conventional cell."], "structure": {"cell": {"a": 5.485, "b": 10.058, "c": 8.894}, "sites": [["Cs", "2a", 0, 0, 0], ["Cs", "2b", 0, 0.5, 0.1463], ["Al", "4d", 0, 0.162, 0.406], ["As", "4d", 0, 0.2984, 0.7269], ["O", "2a", 0, 0, 0.3429], ["O", "4d", 0, 0.1608, 0.6049], ["O", "8e", 0.2433, 0.2464, 0.8437]], "relaxed_in": "r²SCAN", "starting_structure": "a calculated one from the Materials Project"}, "values": {"band_gap_eV": 4.85, "gap_type": "indirect", "valence_top_at": "zone-boundary point k = (0.5, 0, 0.5)", "conduction_bottom_at": "near k = (0, 0, 0.8)", "least_direct_gap_eV": 4.94, "least_direct_gap_at": "near k = (0, 0, 0.8)", "band_gap_with_spin_orbit_eV": 4.85}, "ground_state": {"method": "r²SCAN", "program": "dft", "energy_above_hull_meV_per_atom": 0, "band_gap_eV": 4.07, "magnetic_order": "none"}, "notes_on_the_results": {"notes": ["Spin–orbit coupling doesn't change the gap in r²SCAN on this structure, and so is taken not to change HSE06's."], "on_the_method": {"known_error": "In our tests on crystals other than halides to which it gave 4 to 6 eV, HSE06 missed 14 measured band gaps by 0.4 eV on average, nearly always too narrow, and 28 edges of absorption by as much, either way."}}, "run_times": {"this_property": ["HSE06 single point with band energies (13 atoms, 32 k-points, bands at 2 k-points): 51 s on 16 vCPUs (Intel Xeon).", "r²SCAN+SOC single point with band energies (13 atoms, 45 k-points, with a search for the band edges over many further k-points): 35 s on 16 vCPUs (AMD EPYC).", "Together these used 23 vCPU-minutes.", "Of these, the runs added for a study of the band edges with spin–orbit coupling (methods run: r²SCAN+SOC) used 9.3 vCPU-minutes.", "A calculation may also rest on runs that weren't added for it."]}}